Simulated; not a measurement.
{"formula": "LaCoB3O7", "space_group": "Cmme", "property": "magnetic ground state among collinear orders", "method": {"name": "r²SCAN+U (U = 2.3 eV on Co)", "program": "dft", "known_error": "On oxides and halides with a U in our tests, it told rightly whether a magnet has a net moment or is an antiferromagnet in 158 of 184, missed measured ordered moments by 0.3 μB on average, and gave an order to 10 of 11 that really have none. Its competing phases and elements may have used one too. Put on one zero, their energies agreed within 0.13 meV per atom in nine of ten, but about one magnetic run in fifty ended in another state."}, "notes": ["The moments are spins alone, and a site's is that within a sphere whose radius is about 0.4 of its atom's shortest bond.", "A label such as O2 counts that element's sites, in the structure's order.", "In our tests on oxides, the gap in r²SCAN with a U missed measured ones by 0.5 eV on average, and was about as often too wide as too narrow."], "caution": "Some of these results are doubtful; see the notes after them.", "structure": {"cell": {"a": 8.038, "b": 11.854, "c": 4.652}, "sites": [["La", "4e", 0.25, 0.25, 0], ["Co", "4c", 0, 0, 0], ["B", "4b", 0.25, 0, 0.5], ["B", "8m", 0, 0.1352, 0.4601], ["O", "4g", 0, 0.25, 0.3262], ["O", "8m", 0, 0.14, 0.7624], ["O", "16o", 0.1476, 0.0764, 0.321]], "relaxed_in": "r²SCAN+U (U = 2.3 eV on Co)", "starting_structure": "a guess, made by putting other elements into another crystal's structure, and relaxing or resizing it with learned potentials"}, "values": {"magnetic_order": "antiferromagnetic", "kind_of_order_is_decided_in_this_method": true, "net_moment_μB_per_formula_unit": 0.0, "site_moments_μB": {"Co": [2.56, -2.56], "O2": [0.04, -0.04]}, "list_of_orders": [{"order": "the ground state's order (spins opposed in none of the Co–Co pairs at 4.02 Å, all at 4.65 Å and all at 5.93 Å)", "energy_meV_per_magnetic_atom": -4.9}, {"order": "spins opposed in none of the Co–Co pairs at 4.02 Å, all at 4.65 Å and none at 5.93 Å", "energy_meV_per_magnetic_atom": -4.6}, {"order": "spins opposed in all of the Co–Co pairs at 4.02 Å, none at 4.65 Å and all at 5.93 Å", "energy_meV_per_magnetic_atom": -4.1}, {"order": "spins opposed in all of the Co–Co pairs at 4.02 Å, none at 4.65 Å and none at 5.93 Å", "energy_meV_per_magnetic_atom": -3.8}, {"order": "parallel spins", "energy_meV_per_magnetic_atom": 0}]}, "ground_state": {"method": "r²SCAN+U", "program": "dft", "energy_above_hull_meV_per_atom": 0}, "notes_on_the_results": {"notes": ["By their coarse meshes of k-points, the list's energies can be several meV off.", "Spins are parallel out to 4.02 Å, and opposed in all of the Co–Co pairs at 4.65 Å and in all at 5.93 Å.", "This is the lowest state found from 11 collinear starts. The list's distances and energies, per Co, are from rougher runs with fewer k-points, on the structure relaxed from parallel spins. With the full k-points, and relaxed only where that promised a gain, this state lies 4.9 meV per Co below parallel spins. Relaxing this order promised next to no gain, so its structure is the one to which the parallel start relaxed. The list leaves out further states, from −3.1 up.", "The electrons with a U may settle in several states, and this is the lowest that a search found in this cell."]}}